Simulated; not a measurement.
{"material": "amorphous SiO₂/largely crystalline HfO₂ with an oxide layer of 75% B and 25% In", "family": "dipole layers between amorphous silica and largely crystalline hafnia", "design": {"dopant": "B", "codopant": "In", "share": 25}, "added_cations_1e14_per_cm2": {"B": 5.44, "In": 1.81}, "method": "Learned potentials made this structure. NEP89 quenched the two films, and PET-MAD relaxed them, and then, with every mass set to 25 u, melted the middle of the stack at 5000 K, held it at 3200 K for 4.5 ps, cooled it to 1400 K in 9 ps and then to 100 K, and relaxed it. r²SCAN at 500 eV (PAW, Γ point, dipole correction) then relaxed it for up to 12 steps, towards 0.12 eV/Å. Atoms tagged 0 stayed where the potentials put them, and those tagged 2 moved as one body. The undoped stacks' and crystalline oxides' values were calculated beforehand in the DFT code, with the same PAW files. A threshold shift is the vacuum step of a blank, which is the same stack with a layer of HfO₂, less this stack's.", "check_against_measurements": "This method missed its check: for six elements, differences between mean shifts were 0.32 V off, where 0.25 was allowed and predicting no change gives 0.44. That supports a large change's direction, and not its size. The other quantities are unchecked. No measured shift was compared for B. No measured shift was compared for In.", "limits": "There is no silicon channel, gate metal or fixed charge, and the layer was put at the interface by hand. The potentials have no explicit long-range electrostatics. PET-MAD's energies favour large dipoles more than r²SCAN's do, so it probably exaggerates differences between layers. The slab's free faces can set its gap. The melt's height is fixed by an assumed volume for each oxide, which the added thickness mostly repeats.", "note": "This is one small glass. Its step scatters from glass to glass by 0.6 to 1.2 V, depending on the layer, so only the mean of many is a prediction. A state's shares are as the DFT code divides it among the atoms, and another division would give other shares.", "zero_of_the_shifts": "The blank only adds HfO₂ to HfO₂, which should shift nothing, yet its vacuum step lies 0.26 ± 0.05 V from that of the stack with no layer, for an unknown cause. So the zero of these shifts is unsure by about that much, and those from the blank were mostly more negative than the measured ones. This layer's mean shift is negative from the blank and positive from the stack with no layer, so the calculation doesn't show which way it moves a threshold.", "threshold_shift_of_all_cells_V": {"mean": -0.153, "standard_error": 0.076, "cells": 126, "mean_from_the_stack_with_no_layer": 0.111}, "r2SCAN": {"vacuum_step_hafnia_less_silica_eV": -1.226, "slab_gap_eV": 3.568, "highest_filled_state_shares": {"Si": 0.0, "O": 0.93, "Hf": 0.02, "In": 0.02, "B": 0.03}, "lowest_empty_state_shares": {"Si": 0.0, "O": 0.49, "Hf": 0.07, "In": 0.42, "B": 0.01}, "threshold_shift_V": -0.166, "largest_force_left_eV_per_angstrom": 0.095, "dopants": {"B": {"effective_coordination_number": 2.95, "oxygen_bond_angstrom": 1.369, "share_of_its_oxygens_on_Si": 0.12, "share_of_its_oxygens_on_Hf": 0.75}, "In": {"effective_coordination_number": 4.42, "oxygen_bond_angstrom": 2.111, "share_of_its_oxygens_on_Si": 0.0, "share_of_its_oxygens_on_Hf": 0.88}}, "Si_O_Si_bridges": 47, "oxygens_on_one_Si": 2, "O_O_bonds": 0}, "structure_from_the_learned_potentials": {"cell_angstrom": [10.5, 10.5, 29.0], "elements": "Si O O O O O O O O O Si Si O Si O O O O O Si O O Si Si Si O O Si O O O O O Si Si Si Si O O O Si O Si O O Si O Si O O O O O O O Si Si O O Si O Si Si O O Si O O O O O Si Hf Hf O Hf Hf O O O Hf O Hf O O O O O O O O O O O Hf Hf O O O O O O O O O O O Hf O O O Hf O Hf Hf O Hf O O Hf O Hf Hf O O Hf O O Hf O O Hf Hf O Hf O O O Hf O Hf O O Hf O In B B B B O O O O O O B O In O O O O B", "tags": "01001000000011111010000110011010001111010101011010101011001001100001111011121212221222222221112211222112122112121211121212221112211121211112122111111111111111111111", "positions_angstrom": [[1.001, 0.464, 6.384], [0.782, 9.174, 10.196], [0.733, 9.462, 5.757], [10.414, 1.648, 6.042], [2.76, 8.702, 11.889], [9.079, 9.995, 8.721], [3.467, 5.588, 7.596], [7.79, 6.24, 5.396], [2.524, 7.428, 5.77], [0.857, 7.606, 7.708], [3.625, 1.691, 6.847], [9.263, 5.832, 5.978], [8.942, 2.263, 12.34], [4.165, 9.434, 11.674], [6.144, 1.962, 12.493], [7.212, 4.215, 12.158], [7.481, 6.746, 11.718], [1.061, 4.887, 7.945], [0.514, 9.703, 12.887], [0.24, 6.236, 8.338], [2.949, 3.075, 7.334], [9.174, 3.035, 8.075], [0.988, 7.881, 6.106], [8.107, 5.3, 11.377], [2.353, 3.765, 11.239], [4.939, 6.402, 5.447], [7.831, 2.153, 6.017], [10.445, 1.926, 11.808], [0.27, 6.288, 9.926], [4.55, 7.909, 7.528], [4.82, 1.774, 10.266], [6.599, 3.22, 8.075], [0.977, 0.293, 7.989], [2.572, 4.368, 8.208], [7.462, 2.65, 11.837], [0.065, 10.368, 9.321], [0.479, 5.941, 11.49], [7.424, 9.07, 10.584], [10.41, 6.859, 5.386], [5.391, 8.459, 12.172], [3.802, 6.824, 6.563], [7.605, 2.35, 10.25], [9.294, 2.764, 6.452], [8.095, 4.837, 9.799], [5.089, 1.95, 6.18], [6.483, 7.852, 11.112], [2.91, 4.084, 9.753], [7.906, 3.385, 9.052], [0.943, 2.992, 11.086], [3.947, 0.714, 8.081], [4.106, 0.382, 12.416], [9.305, 6.053, 7.602], [10.301, 0.918, 10.538], [6.349, 5.993, 7.557], [1.86, 5.18, 11.876], [4.629, 1.824, 11.871], [7.565, 9.588, 9.051], [6.233, 4.165, 5.621], [8.917, 10.236, 13.773], [6.339, 5.727, 5.951], [6.504, 0.295, 8.826], [4.965, 0.503, 9.282], [1.152, 8.78, 11.735], [2.498, 0.951, 5.936], [7.126, 8.416, 8.032], [6.422, 2.822, 6.488], [9.533, 4.225, 5.726], [9.623, 5.202, 11.953], [5.704, 7.164, 9.858], [3.517, 3.003, 12.106], [4.454, 9.696, 10.099], [5.906, 7.376, 8.263], [10.497, 2.212, 16.982], [8.674, 3.137, 19.457], [8.88, 8.684, 18.083], [8.829, 7.006, 23.186], [5.309, 8.47, 19.499], [1.825, 8.261, 21.601], [3.647, 7.072, 19.529], [1.828, 0.286, 21.796], [3.578, 9.673, 22.085], [5.328, 8.261, 21.603], [1.597, 8.173, 19.506], [0.081, 5.857, 23.609], [3.578, 3.05, 23.556], [8.828, 5.534, 21.799], [0.078, 8.296, 23.558], [5.326, 3.01, 21.6], [7.074, 3.049, 23.555], [7.077, 8.299, 23.561], [3.579, 0.61, 23.61], [8.672, 6.211, 17.918], [2.602, 1.422, 18.654], [10.483, 6.891, 19.586], [3.578, 4.422, 22.085], [0.078, 9.671, 22.087], [0.084, 9.555, 20.019], [3.309, 9.117, 15.781], [0.079, 3.048, 23.554], [7.077, 0.609, 23.614], [1.828, 3.011, 21.6], [6.473, 2.241, 15.859], [0.07, 4.21, 19.929], [3.579, 5.859, 23.612], [6.41, 6.776, 19.302], [8.827, 8.261, 21.603], [5.33, 0.285, 21.796], [8.843, 7.554, 16.278], [1.981, 6.525, 18.066], [5.327, 5.536, 21.796], [1.321, 3.745, 17.656], [7.078, 9.672, 22.089], [7.222, 9.263, 19.941], [1.83, 7.006, 23.183], [9.035, 0.035, 19.013], [3.577, 4.165, 19.878], [8.439, 7.422, 19.544], [8.827, 0.285, 21.8], [3.516, 9.558, 19.82], [5.329, 1.757, 23.183], [7.562, 9.087, 15.829], [8.828, 1.757, 23.185], [5.327, 7.007, 23.186], [7.076, 5.86, 23.61], [9.08, 0.614, 17.049], [3.354, 10.38, 17.67], [0.193, 6.59, 16.308], [0.079, 0.609, 23.61], [1.829, 1.758, 23.183], [7.189, 4.378, 20.003], [10.373, 1.708, 19.018], [1.914, 3.012, 19.451], [7.076, 4.422, 22.085], [7.729, 1.458, 19.371], [0.079, 4.422, 22.084], [5.37, 6.759, 15.148], [9.564, 2.076, 15.031], [0.715, 1.718, 13.224], [0.084, 5.423, 18.044], [1.831, 5.536, 21.793], [8.0, 0.51, 15.331], [3.574, 8.3, 23.555], [8.827, 3.011, 21.601], [5.386, 4.889, 19.111], [10.288, 8.719, 14.977], [1.597, 8.08, 15.961], [10.064, 9.524, 13.866], [3.314, 6.376, 18.367], [0.355, 1.76, 14.538], [5.435, 1.266, 15.813], [5.127, 9.293, 17.707], [6.201, 4.54, 15.414], [1.254, 1.54, 15.542], [9.26, 3.722, 17.57], [7.714, 6.341, 15.278], [6.075, 3.736, 17.679], [6.412, 5.915, 15.289], [4.249, 5.744, 17.665], [5.408, 8.722, 15.612], [1.636, 9.23, 17.786], [4.33, 1.259, 16.529], [0.565, 7.36, 12.208], [5.896, 0.24, 15.011], [6.25, 3.584, 16.351]]}, "structure_after_r2SCAN": {"cell_angstrom": [10.5, 10.5, 29.0], "elements": "Si O O O O O O O O O Si Si O Si O O O O O Si O O Si Si Si O O Si O O O O O Si Si Si Si O O O Si O Si O O Si O Si O O O O O O O Si Si O O Si O Si Si O O Si O O O O O Si Hf Hf O Hf Hf O O O Hf O Hf O O O O O O O O O O O Hf Hf O O O O O O O O O O O Hf O O O Hf O Hf Hf O Hf O O Hf O Hf Hf O O Hf O O Hf O O Hf Hf O Hf O O O Hf O Hf O O Hf O In B B B B O O O O O O B O In O O O O B", "tags": "01001000000011111010000110011010001111010101011010101011001001100001111011121212221222222221112211222112122112121211121212221112211121211112122111111111111111111111", "positions_angstrom": [[1.001, 0.464, 6.384], [0.802, 9.173, 10.179], [0.733, 9.462, 5.757], [10.414, 1.648, 6.042], [2.811, 8.623, 11.819], [9.079, 9.995, 8.721], [3.467, 5.588, 7.596], [7.79, 6.24, 5.396], [2.524, 7.428, 5.77], [0.857, 7.606, 7.708], [3.625, 1.691, 6.847], [9.263, 5.832, 5.978], [8.941, 2.236, 12.338], [4.189, 9.417, 11.658], [6.127, 1.96, 12.475], [7.221, 4.202, 12.162], [7.488, 6.736, 11.721], [1.061, 4.887, 7.945], [0.674, 9.704, 12.882], [0.24, 6.236, 8.338], [2.949, 3.075, 7.334], [9.174, 3.035, 8.075], [0.988, 7.881, 6.106], [8.109, 5.29, 11.383], [2.336, 3.766, 11.225], [4.939, 6.402, 5.447], [7.831, 2.153, 6.017], [10.445, 1.934, 11.776], [0.258, 6.291, 9.924], [4.55, 7.909, 7.528], [4.808, 1.772, 10.259], [6.599, 3.22, 8.075], [0.977, 0.293, 7.989], [2.572, 4.368, 8.208], [7.46, 2.638, 11.837], [0.068, 10.36, 9.315], [0.473, 5.941, 11.487], [7.438, 9.061, 10.58], [10.41, 6.859, 5.386], [5.424, 8.467, 12.176], [3.802, 6.824, 6.563], [7.611, 2.35, 10.249], [9.294, 2.764, 6.452], [8.093, 4.833, 9.803], [5.089, 1.95, 6.18], [6.499, 7.845, 11.111], [2.917, 4.094, 9.751], [7.906, 3.385, 9.052], [0.911, 3.02, 11.029], [3.947, 0.714, 8.081], [4.09, 0.366, 12.392], [9.305, 6.053, 7.602], [10.305, 0.912, 10.523], [6.349, 5.993, 7.557], [1.853, 5.179, 11.875], [4.611, 1.817, 11.861], [7.565, 9.588, 9.051], [6.233, 4.165, 5.621], [9.068, 10.22, 13.741], [6.339, 5.727, 5.951], [6.504, 0.295, 8.826], [4.967, 0.503, 9.279], [1.207, 8.76, 11.703], [2.498, 0.951, 5.936], [7.126, 8.416, 8.032], [6.422, 2.822, 6.488], [9.533, 4.225, 5.726], [9.624, 5.2, 11.958], [5.714, 7.161, 9.859], [3.49, 2.988, 12.09], [4.483, 9.687, 10.089], [5.906, 7.376, 8.263], [10.686, 2.156, 16.936], [8.877, 3.085, 19.394], [9.081, 8.627, 18.022], [9.035, 6.948, 23.119], [5.519, 8.419, 19.43], [2.031, 8.203, 21.535], [3.846, 7.032, 19.467], [2.034, 0.228, 21.73], [3.784, 9.615, 22.019], [5.534, 8.203, 21.537], [1.797, 8.114, 19.443], [0.287, 5.799, 23.543], [3.784, 2.992, 23.49], [9.034, 5.476, 21.733], [0.284, 8.238, 23.492], [5.532, 2.952, 21.534], [7.28, 2.991, 23.489], [7.283, 8.241, 23.494], [3.785, 0.552, 23.543], [8.873, 6.152, 17.866], [2.766, 1.357, 18.584], [10.692, 6.836, 19.516], [3.784, 4.364, 22.018], [0.284, 9.613, 22.021], [0.279, 9.491, 19.954], [3.502, 9.056, 15.724], [0.284, 2.99, 23.488], [7.283, 0.551, 23.548], [2.034, 2.953, 21.534], [6.647, 2.185, 15.792], [0.275, 4.165, 19.861], [3.785, 5.801, 23.546], [6.609, 6.724, 19.239], [9.033, 8.203, 21.537], [5.536, 0.227, 21.729], [9.023, 7.515, 16.223], [2.193, 6.463, 18.0], [5.533, 5.478, 21.73], [1.518, 3.686, 17.591], [7.283, 9.614, 22.023], [7.429, 9.21, 19.874], [2.035, 6.948, 23.117], [9.226, -0.02, 18.96], [3.78, 4.11, 19.809], [8.648, 7.363, 19.484], [9.033, 0.227, 21.734], [3.73, 9.513, 19.749], [5.534, 1.699, 23.117], [7.738, 9.052, 15.79], [9.034, 1.699, 23.118], [5.533, 6.949, 23.119], [7.282, 5.802, 23.543], [9.271, 0.558, 17.0], [3.561, 10.321, 17.612], [0.38, 6.552, 16.244], [0.284, 0.551, 23.544], [2.035, 1.7, 23.117], [7.402, 4.338, 19.941], [10.563, 1.654, 18.968], [2.113, 2.956, 19.384], [7.282, 4.364, 22.018], [7.926, 1.412, 19.314], [0.285, 4.364, 22.018], [5.54, 6.702, 15.027], [9.707, 2.063, 15.006], [0.779, 1.733, 13.149], [0.288, 5.371, 17.976], [2.037, 5.478, 21.727], [8.156, 0.48, 15.307], [3.78, 8.242, 23.489], [9.033, 2.953, 21.535], [5.603, 4.833, 19.046], [10.452, 8.721, 14.964], [1.776, 8.042, 15.902], [10.217, 9.519, 13.852], [3.528, 6.33, 18.306], [0.476, 1.74, 14.479], [5.605, 1.209, 15.74], [5.333, 9.219, 17.631], [6.385, 4.487, 15.339], [1.401, 1.478, 15.446], [9.454, 3.666, 17.505], [7.882, 6.305, 15.234], [6.295, 3.694, 17.606], [6.582, 5.863, 15.209], [4.474, 5.708, 17.607], [5.593, 8.658, 15.528], [1.835, 9.181, 17.724], [4.512, 1.211, 16.473], [0.56, 7.368, 12.19], [6.055, 0.184, 14.935], [6.442, 3.532, 16.275]]}, "run_times": ["melt and quench of 2 cells with the learned potential PET-MAD, 64 runs (164 atoms): 2,029 to 5,369 s each on 4 vCPUs (AMD EPYC, Intel Xeon).", "r²SCAN relaxation, 127 runs (164 atoms): 110 to 740 s each on 16 vCPUs (AMD EPYC, Intel Xeon).", "HSE06 single point, 4 runs (164 atoms): 589 to 679 s each on 16 vCPUs (AMD EPYC)."]}